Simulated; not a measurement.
{"formula": "Rb3EuV2O8", "space_group": "P-3m1", "property": "band gap", "method": {"name": "HSE06, without phonons or spin–orbit coupling", "program": "dft", "known_error": "We have no test on trivalent europium, whose empty 4f level may set the gap, and in our tests on three chalcogenides of divalent europium, whose gaps start from 4f levels, HSE06 was 1 to 1.5 eV narrower than the measured gap."}, "notes": ["The least direct gap is taken within one spin.", "HSE06's band edges were sought on its k-mesh, at points where the ground state's bands lie at or near their edges, and where its own levels pointed to a narrower gap. So a place that symmetry doesn't fix is usually taken from those bands, and is only rough.", "HSE06 with spin–orbit coupling isn't set up here for magnets.", "Spin–orbit coupling, which is left out, splits a partly filled f shell, and may change this gap markedly.", "Coordinates of k are in the reciprocal axes of the conventional cell.", "The remaining notes are on the crystal's structure and ground state.", "r²SCAN puts Eu's filled 4f levels too high, which narrows the gap of a compound of divalent Eu or closes it, and its volume can be 5% too small. It also binds trivalent Eu too weakly, by about 0.6 eV for each Eu atom beyond its usual error, in our test against measurement.", "r²SCAN can choose the wrong magnetic order, or give one to a crystal that really has none."], "caution": "The crystal's structure or ground state is in some doubt; see the notes after the results.", "values": {"band_gap_eV": 3.45, "gap_type": "indirect", "valence_top_at": "M", "conduction_bottom_at": "Γ", "least_direct_gap_eV": 3.49, "least_direct_gap_at": "near k = (0.17, 0, 0.33)", "band_gap_with_spin_orbit_eV": null}, "structure": {"cell": {"a": 6.066, "c": 7.85}, "sites": [["Rb", "1a", 0, 0, 0], ["Rb", "2d", "1/3", "2/3", 0.3043], ["Eu", "1b", 0, 0, 0.5], ["V", "2d", "1/3", "2/3", 0.7479], ["O", "2d", "1/3", "2/3", 0.9579], ["O", "6i", 0.1779, 0.8221, 0.6726]], "relaxed_in": "r²SCAN", "starting_structure": "a calculated one, made by putting other elements into a structure from the Materials Project or the Crystallography Open Database and relaxing it with the learned potential PET-OMat"}, "ground_state": {"method": "r²SCAN", "program": "dft", "energy_above_hull_meV_per_atom": 0, "band_gap_eV": 0.69, "magnetic_order": "ferromagnetic", "kind_of_order_is_decided_in_this_method": false}, "notes_on_the_results": {"notes": ["Both edges belong to the majority spin.", "The remaining notes are on the crystal's structure and ground state.", "Its Eu has a moment of about 6 μB, which marks it as trivalent, or nearly so. The real trivalent ion has no moment in its ground state, since its orbital moment, which is left out here, cancels its spin. r²SCAN also puts its one empty majority-spin 4f level at or just above the Fermi level, which closes any real gap or makes it far too narrow.", "The magnetic order is undecided, since the lowest states are too close to rank with confidence."]}, "run_times": {"this_property": ["HSE06 single point with band energies (14 atoms, 36 k-points, bands at 3 k-points, spin-polarised): 56 s on 16 vCPUs (Intel Xeon)."]}}